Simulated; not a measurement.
{"formula": "Rb2Co3Se4", "space_group": "Fmmm", "property": "magnetic ground state among collinear orders", "method": {"name": "r²SCAN+rVV10", "program": "dft", "known_error": "On insulators without a U in our tests, it told rightly whether a magnet has a net moment or is an antiferromagnet in 124 of 135, missed measured ordered moments by 0.4 μB on average, and gave an order to 9 of 22 that really have none. Its competing phases and elements may have used any of our builds. Put on one zero, their energies agreed within 0.13 meV per atom in nine of ten, but about one magnetic run in fifty ended in another state."}, "notes": ["The moments are spins alone, and a site's is that within a sphere whose radius is about 0.4 of its atom's shortest bond.", "A label such as Co1 counts that element's sites, in the structure's order.", "Without a U, the gap in r²SCAN+rVV10 of a compound with moments on an open d shell can be several times too narrow."], "caution": "Some of these results are doubtful; see the notes after them.", "structure": {"cell": {"a": 5.959, "b": 10.229, "c": 13.994}, "sites": [["Rb", "8i", 0, 0, 0.3432], ["Co", "4a", 0, 0, 0], ["Co", "8e", 0.25, 0.25, 0], ["Se", "16m", 0, 0.1669, 0.112]], "relaxed_in": "r²SCAN+rVV10", "starting_structure": "a calculated one from the Alexandria database"}, "values": {"magnetic_order": "antiferromagnetic", "kind_of_order_is_decided_in_this_method": false, "net_moment_μB_per_formula_unit": 0.0, "site_moments_μB": {"Co1": [1.03, -1.03], "Co2": [1.02, -1.02]}, "list_of_orders": [{"order": "the ground state's order (spins opposed in none of the Co1–Co2 pairs at 2.96 Å, none of the Co2–Co2 pairs at 2.98 Å and all at 7.00 Å)", "energy_meV_per_magnetic_atom": -0.5}, {"order": "parallel spins", "energy_meV_per_magnetic_atom": 0}, {"order": "spins opposed in half of the Co1–Co2 pairs at 2.96 Å, none of the Co2–Co2 pairs at 2.98 Å and none at 7.00 Å", "energy_meV_per_magnetic_atom": 34}, {"order": "spins opposed in all of the Co1–Co2 pairs at 2.96 Å, none of the Co2–Co2 pairs at 2.98 Å and all at 7.00 Å", "energy_meV_per_magnetic_atom": 64}]}, "ground_state": {"method": "r²SCAN+rVV10", "program": "dft", "energy_above_hull_meV_per_atom": 67}, "notes_on_the_results": {"notes": ["By their coarse meshes of k-points, the list's energies can be several meV off.", "The crystal lies 67 meV per atom above another structure of this formula, one built by analogy with a form of Rb₂Mn₃Se₄, in space group Ibam.", "The magnetic order is undecided, since the lowest states are too close to rank with confidence. One of them has a net moment of 3.0 μB per formula unit, and the values are for another. Spins are parallel out to 5.96 Å, and opposed in all of the Co2–Co2 pairs at 7.00 Å and in all of the Co1–Co2 pairs at 7.60 Å. The spins form alternating (001) layers, 7.0 Å apart.", "This is the lowest state found from 12 collinear starts. The list's distances and energies, per Co, are from rougher runs with fewer k-points, on the structure relaxed from parallel spins. With the full k-points, and relaxed only where that promised a gain, this state lies 0.5 meV per Co below parallel spins. Relaxing this order promised next to no gain, so its structure is the one to which the parallel start relaxed. The gap depends on the order: in r²SCAN+rVV10 and on the same k-points, another state, with a net moment of 3.0 μB per formula unit, has a gap that is 0.15 eV narrower. The list leaves out further states, from +34 up."]}}